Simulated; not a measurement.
{"formula": "CdGa2Cl4", "space_group": "Pbam", "property": "relaxed structure and formation energy", "method": {"name": "r²SCAN+rVV10", "program": "dft"}, "notes": ["The hull is built from a list of measured and predicted phases of these elements, in the same method. Most of those were relaxed by a learned potential and then loosely by DFT, which in a few left the potential's cell as it was.", "A label such as Cl1 counts that element's sites, in the structure's order.", "The formation energy is relative to hcp Cd, α-Ga and Cl₂ molecules.", "Our list of phases has no other structure of this formula, so none was compared.", "The gap of a halide in r²SCAN+rVV10 is typically 25 to 35% too narrow, by our tests."], "structure": {"cell": {"a": 8.288, "b": 11.5, "c": 3.913}, "sites": [["Cd", "2a", 0, 0, 0], ["Ga", "4h", 0.1118, 0.3127, 0.5], ["Cl", "4g", 0.1444, 0.8004, 0], ["Cl", "4h", 0.1876, 0.0778, 0.5]], "relaxed_in": "r²SCAN+rVV10", "before_relaxation": {"source": "a calculated one from the Alexandria database", "space_group": "Pbam", "cell": {"a": 8.272, "b": 12.027, "c": 4.055}, "sites": [["Cd", "2a", 0, 0, 0], ["Ga", "4h", 0.1079, 0.2942, 0.5], ["Cl", "4g", 0.1289, 0.8005, 0], ["Cl", "4h", 0.194, 0.0682, 0.5]]}}, "values": {"formation_energy_eV_per_atom": -1.043, "energy_above_hull_meV_per_atom": 109, "cohesive_energy_eV_per_atom": 2.85, "band_gap_eV": 2.87, "gap_is_direct": false, "least_direct_gap_eV": 2.92, "density_g_per_cm3": 3.5, "volume_Å3_per_atom": 26.64, "magnetic_order": "none", "dimensions_of_bonding": 3, "is_polar": false, "nearest_neighbours_Å": {"Cd–Cl": 2.59, "Ga–Cl": 2.77}, "neighbours": {"Cd": "6 Cl (2 at 2.59 and 4 at 2.65 Å) [CdCl₆ octahedron, angles 85 to 95°]", "Ga": "5 Cl (1 at 2.77, 2 at 2.82 and 2 at 3.17 Å) [1 more Cl at 3.47 Å]", "Cl1": "1 Cd at 2.59 Å and 4 Ga (2 at 2.82 and 2 at 3.17 Å)", "Cl2": "2 Cd at 2.65 Å and 1 Ga at 2.77 Å"}, "shortest_distances_of_other_pairs_Å": {"Cd–Cd": 3.91, "Ga–Ga": 3.91}, "lowest_mixture_of_other_formulas": [{"formula": "CdCl2", "space_group": "R-3m", "share_of_atoms": 0.429, "formation_energy_eV_per_atom": -1.429, "structure_is_from": "the Materials Project"}, {"formula": "GaCl2", "space_group": "C2/m", "share_of_atoms": 0.429, "formation_energy_eV_per_atom": -1.258, "structure_is_by_analogy": true}, {"formula": "Ga", "share_of_atoms": 0.143}], "energy_above_that_mixture_meV_per_atom": 109}, "notes_on_the_results": {"notes": ["DFT reaches this structure both by itself and after a learned potential has taken the relaxation's first steps. No distortion of lower symmetry was looked for, except any that an order of spins or orbitals brings, so the crystal may be unstable against one.", "Through its 6 Cl, Cd shares edges with 2 Cd and 4 Ga, and corners with 4 Ga. Through its 5 Cl, Ga shares edges with 2 Cd and 4 Ga, and corners with 2 Cd and 4 Ga (Ga–Cl–Ga 159°).", "The GaCl₂ in the mixture lies 30 meV per atom below a measured form, which is in space group Pnna (COD 2107309).", "No moments survive from a start with parallel spins.", "The band gap is indirect, from Γ to a point near k = (0.08, 0, 0.5). The least direct gap lies at the zone-boundary point k = (0, 0, 0.5). Here k is in the reciprocal axes of the conventional cell."], "on_the_method": {"known_error": "On compounds with a large volume per atom in our tests, it missed measured formation enthalpies by 0.06 eV per atom and volumes by 1.7% on average. Its competing phases and elements may have used any of our builds. Put on one zero, their energies agreed within 0.13 meV per atom in nine of ten, but about one magnetic run in fifty ended in another state."}}, "run_times": {"relaxation_and_ground_state": ["The learned potential PET-MAD, first guess at the structure, which DFT may not use (14 atoms): 20 s on 4 vCPUs (Intel Xeon).", "r²SCAN+rVV10 single point, 2 runs (14 atoms, 24 k-points, spin-polarised): 34 to 38 s each on 4 vCPUs (Intel Xeon).", "r²SCAN+rVV10 relaxation, 2 runs (14 atoms): 11 s (120 k-points, 2 steps) and 20 s (24 k-points, 9 steps) on 16 vCPUs (Intel Xeon).", "r²SCAN+rVV10 relaxation, 2 runs (14 atoms, 16 k-points): 23 s (4 steps) and 27 s (5 steps) on 4 vCPUs (Intel Xeon).", "r²SCAN+rVV10 single point with band energies (14 atoms, 24 k-points, bands at 53 k-points): 7 s on 16 vCPUs (Intel Xeon).", "r²SCAN+rVV10 single point with band energies, 2 runs (14 atoms, 24 k-points, bands at 8 k-points): 18 to 20 s each on 4 vCPUs (Intel Xeon).", "Together these used 22 vCPU-minutes."]}}